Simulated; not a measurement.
{"formula": "C5H14N2O7Se2V", "space_group": "P2_1", "property": "band gap", "method": {"name": "HSE06, without phonons or spin–orbit coupling", "program": "dft", "known_error": "In our tests on seven magnetic oxides of Ti or V, HSE06's gap was 0.9 to 2.2 eV wider than the measured one."}, "notes": ["The least direct gap is taken within one spin.", "Excitations within a partly filled d shell can absorb light far below this gap.", "Coordinates of k are in the reciprocal axes of the conventional cell.", "The remaining notes are on the crystal's structure and ground state.", "r²SCAN+rVV10 can choose the wrong magnetic order, or give one to a crystal that really has none."], "caution": "The crystal's structure or ground state is in some doubt; see the notes after the results.", "values": {"band_gap_eV": 4.03, "gap_type": "indirect", "valence_top_at": "Γ", "conduction_bottom_at": "zone-boundary point k = (0.5, 0.5, 0)", "least_direct_gap_eV": 4.07, "least_direct_gap_at": "zone-boundary point k = (0.5, 0, 0)", "sizes_of_the_largest_moments_within_atomic_spheres_μB": {"V": 0.69}}, "structure": {"cell": {"a": 7.861, "b": 8.545, "c": 8.705, "beta": 90.24}, "sites": [["N", "2a", 0.0933, 0, 0.1793], ["N", "2a", 0.1093, 0.7464, 0.6985], ["H", "2a", 0.0572, 0.4986, 0.3809], ["H", "2a", 0.1018, 0.4732, 0.1863], ["H", "2a", 0.1156, 0.2081, 0.4244], ["H", "2a", 0.123, 0.5596, 0.9505], ["H", "2a", 0.1295, 0.9416, 0.2814], ["H", "2a", 0.1372, 0.3791, 0.8457], ["H", "2a", 0.1403, 0.2143, 0.0726], ["H", "2a", 0.1537, 0.5244, 0.602], ["H", "2a", 0.1548, 0.8057, 0.7962], ["H", "2a", 0.1543, 0.9365, 0.0899], ["H", "2a", 0.16, 0.8011, 0.5997], ["H", "2a", 0.2658, 0.4412, 0.3232], ["H", "2a", 0.2988, 0.1541, 0.205], ["H", "2a", 0.3136, 0.5923, 0.7298], ["V", "2a", 0.3978, 0.1477, 0.7498], ["C", "2a", 0.08, 0.2568, 0.3122], ["C", "2a", 0.0938, 0.5, 0.8426], ["C", "2a", 0.1302, 0.4276, 0.3007], ["C", "2a", 0.1619, 0.1611, 0.1854], ["C", "2a", 0.1768, 0.5846, 0.7107], ["O", "2a", 0.1945, 0.1587, 0.7593], ["O", "2a", 0.2223, 0.8725, 0.4364], ["O", "2a", 0.2476, 0.828, 0.9686], ["O", "2a", 0.4429, 0.9435, 0.6515], ["O", "2a", 0.4822, 0.0472, 0.9378], ["O", "2a", 0.4713, 0.2412, 0.5548], ["O", "2a", 0.4856, 0.3419, 0.8452], ["Se", "2a", 0.4296, 0.921, 0.4546], ["Se", "2a", 0.4604, 0.8473, 0.9623]], "relaxed_in": "r²SCAN+rVV10", "starting_structure": "a measured one from the Crystallography Open Database"}, "ground_state": {"method": "r²SCAN+rVV10", "program": "dft", "energy_above_hull_meV_per_atom": 220, "band_gap_eV": 2.16, "magnetic_order": "ferromagnetic", "kind_of_order_is_decided_in_this_method": false}, "notes_on_the_results": {"notes": ["Both edges belong to the majority spin.", "The remaining notes are on the crystal's structure and ground state.", "The magnetic order is undecided, since the lowest states are too close to rank with confidence."]}, "run_times": {"this_property": ["HSE06 single point with band energies (62 atoms, 16 k-points, bands at 6 k-points, spin-polarised): 1.8 min on 32 vCPUs (AMD EPYC)."]}}